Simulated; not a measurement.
{"formula": "Pr3Au3Bi4", "space_group": "I-43d", "property": "band gap", "method": {"name": "HSE06, without phonons or spin–orbit coupling", "program": "our DFT code", "known_error": "We have no test on a narrow gap among heavy atoms with 4f electrons in the core, and in our tests on 56 compounds of Tl, Pb or Bi, HSE06 without spin–orbit coupling missed the measured gap by 0.5 eV on average, and was usually too wide."}, "notes": ["Spin–orbit coupling, which is left out, may narrow or close this gap.", "In our tests on 266 insulators with bismuth, it took 0.45 eV off the gap in the median, and up to 1.7.", "HSE06's band edges were sought on its k-mesh, at points where the ground state's bands lie at or near their edges, and where its own levels pointed to a narrower gap. So a place that symmetry doesn't fix is usually taken from those bands, and is only rough.", "Real 4f levels can lie within the gap, and absorb light below it.", "The gap with spin–orbit coupling isn't calculated, since our PAW files with 4f electrons in the core are only scalar-relativistic.", "Coordinates of k are in the reciprocal axes of the conventional cell.", "The remaining notes are on the crystal's structure and ground state.", "Pr is calculated as trivalent, with its 4f electrons held in the core, so their moment and levels are left out. Its PAW file is pslibrary's, regenerated with an added f projector that was set by agreement with VASP."], "caution": "The crystal's structure or ground state is in some doubt; see the notes after the results.", "values": {"band_gap_eV": 0.74, "gap_type": "indirect", "valence_top_at": "near k = (0.43, 0, 0)", "conduction_bottom_at": "near k = (0.58, 0, 0)", "least_direct_gap_eV": 0.78, "least_direct_gap_at": "near k = (0.58, 0, 0)", "band_gap_with_spin_orbit_eV": null}, "structure": {"cell": {"a": 10.26}, "sites": [["Pr", "12a", 0.375, 0, 0.25], ["Au", "12b", 0.875, 0, 0.25], ["Bi", "16c", 0.0881, 0.0881, 0.0881]], "relaxed_in": "r²SCAN+rVV10", "starting_structure": "a calculated one from the Materials Project"}, "ground_state": {"method": "r²SCAN+rVV10", "program": "our DFT code", "energy_above_hull_meV_per_atom": 0, "band_gap_eV": 0.57, "magnetic_order_without_4f_moments": "none"}, "notes_on_the_results": {"notes": ["At their nearest, the two edges' k-points lie 0.09 Å⁻¹ apart.", "The remaining notes are on the crystal's structure and ground state.", "A further run in VASP shows that spin–orbit coupling may open, close or invert a gap in the ground state."]}, "run_times": {"this_property": ["Our DFT code, HSE06 single point with band energies (20 atoms, 3×3×3 k-mesh, bands at 4 k-points): 6.1 min on 16 vCPUs (AMD EPYC)."]}}